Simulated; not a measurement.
{"formula": "Zr2TiNiPd3As4", "space_group": "Pm", "property": "Bader charges", "method": {"name": "r²SCAN, with Bader's analysis of the density", "program": "our DFT code", "known_error": "In our tests on over 100 crystals, our DFT code's and VASP's mean charges of an element differed by 0.01 e in the median, and by about 0.3 e at most, in perchlorates, where our DFT code's match a calculation with all the electrons."}, "notes": ["Sites are numbered by element in the order of the structure's list, and are given only where an element's atoms differ by 0.05 e or more.", "A Bader charge is not an oxidation state: in a salt it's usually smaller, and in an alloy it also counts how the atoms share the space.", "Our own script averages the atoms' charges, and gives any maximum of the density on a bond between two like atoms of a non-metal or metalloid to those atoms.", "Electrons between the atoms, as in an electride, count as an atom's unless the density has a maximum there."], "values": {"mean_charges_e": {"Zr": 1.69, "Ti": 1.44, "Ni": -0.14, "Pd": -0.45, "As": -0.83}, "charges_of_unlike_sites_e": {"Zr1": 1.66, "Zr2": 1.73, "Pd1": -0.42, "Pd2": -0.47, "Pd3": -0.48, "As1": -0.69, "As2": -0.71, "As3": -1.1, "As4": -0.83}, "mean_basin_volumes_Å3": {"Zr": 13.9, "Ti": 10.7, "Ni": 13.1, "Pd": 18.3, "As": 20.9}}, "structure": {"cell": {"a": 6.51, "b": 3.875, "c": 7.544, "beta": 90.42}, "sites": [["Zr", "1a", 0, 0, 0], ["Zr", "1b", 0.4329, 0.5, 0.5051], ["Ti", "1a", 0.508, 0, 0.1292], ["Ni", "1b", 0.3354, 0.5, 0.8744], ["Pd", "1a", 0.1198, 0, 0.3812], ["Pd", "1a", 0.5961, 0, 0.7599], ["Pd", "1b", 0.8211, 0.5, 0.2613], ["As", "1a", 0.2042, 0, 0.7045], ["As", "1a", 0.7181, 0, 0.4417], ["As", "1b", 0.2347, 0.5, 0.1756], ["As", "1b", 0.7103, 0.5, 0.9424]], "relaxed_in": "r²SCAN", "starting_structure": "a calculated one from the Open Quantum Materials Database"}, "ground_state": {"method": "r²SCAN", "program": "our DFT code", "energy_above_hull_meV_per_atom": 26, "magnetic_order": "none"}, "run_times": {"this_property": ["Our DFT code, r²SCAN single point with Bader charges (11 atoms, 448 k-points): 50 s on 16 vCPUs (Intel Xeon)."]}}